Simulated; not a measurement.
{"material": "amorphous Ho₀.₉Zr₀.₁O₁.₅₅ on 4H-SiC", "family": "amorphous insulators on GaN and silicon carbide", "design": {"channel": "4H-SiC", "host": "Ho", "guest": "Zr", "share": 0.1, "nitrogen": 0}, "what": "one periodic stack of amorphous Ho₀.₉Zr₀.₁O₁.₅₅ and 4H-SiC(0001), with two interfaces", "formula": "Ho32Zr4C120H24O68Si120", "method": "Quenched from the melt with the learned potential PET-MAD, and partly relaxed in r²SCAN (our DFT code) with the channel's inner planes held. The barriers use this stack's line-up, HSE06 edges for the channel, and dielectric-dependent PBE0 edges for the vibrating glass. The channel is two mirrored halves, whose backs are capped with hydrogen and face each other across a gap.", "check_against_measurements": {"summary": "Barriers for holes were compared with 18 photoemission values from three groups, mostly of simple oxides on GaN. A change of insulator within one group's values was 0.63 eV off, against 1.03 eV for predicting no change, but among the metal oxides alone it was hardly better than predicting no change. Barriers for electrons failed the same check (1.6 eV off, no better than no change), and oxynitrides, the interface's own dipole and the other properties are unchecked.", "properties": {"barrier for holes": {"bar": "missed, with an error in a change of 0.63 eV, where 0.5 was allowed and predicting no change gives 1.03", "least_change_taken_as_resolved": "0.65 eV"}}, "failed": {"barrier for electrons": "an error in a change of 1.63 eV, against a bar of 0.50 and 1.60 for predicting no change"}}, "known_limit": "Against 12 measured cases on GaN and SiC, ten of this method's conduction edges were within about 0.8 eV, as often high as low. MgO's was about 3 eV too low, and that of an oxide of Al and Ti 1.5 eV too high. So a change in the barrier for electrons between insulators was no better than predicting none. Where our DFT code holds a lanthanide's 4f shell in the core, it uses pslibrary's PAW files with an added f projector. That projector was set by agreement with VASP, so a repeat in VASP isn't wholly independent.", "caveats": ["The learned potential treated Ho as Y. DFT has Ho with its 4f shell in the core, so the edges leave out any 4f levels.", "By our own rule, a cell is partly crystallised if its cations' strongest Bragg peak is over half a perfect crystal's. Glassy ones have 0.15 to 0.4 of it, and some lie between.", "The hybrid's gaps of these glasses can miss those of real films by about 2 eV either way. Silica's is 9.9 eV against a measured 8.9 (Afanas'ev and Stesmans, 2000), and MgO's barriers on GaN are 2.3 eV for holes and 0.1 for electrons, against a measured 1.2 and 2.8 (Supardan and colleagues, 2019)."], "quench_ps": 13.8, "partly_crystallised": false, "strongest_bragg_peak_of_the_cations": 0.406, "barriers_ev": {"electrons": -0.084, "holes": 2.668}, "r2scan_gap_at_one_k_point_ev": 2.237, "largest_force_left_ev_angstrom": 0.122, "structure_from_learned_potential": {"lattice_angstrom": [[9.228, 5.328, 0.0], [-9.228, 5.328, 0.0], [0.0, 0.0, 45.258]], "sites_fractional": [["Si", 0.0001, 0.5093, 0.6058], ["Si", 0.1631, 0.8394, 0.6048], ["Si", 0.9941, 0.0044, 0.6073], ["Si", 0.1677, 0.3349, 0.6053], ["Si", 0.3308, 0.6667, 0.6051], ["Si", 0.3317, 0.1678, 0.6063], ["Si", 0.5, 0.5022, 0.6067], ["Si", 0.6651, 0.8378, 0.6069], ["Si", 0.4958, 0.9977, 0.6057], ["Si", 0.6673, 0.3385, 0.6066], ["Si", 0.834, 0.6736, 0.6058], ["Si", 0.8351, 0.1774, 0.6052], ["C", 0.1672, 0.6728, 0.5915], ["C", 0.3327, 0.0034, 0.5916], ["C", 0.1646, 0.1667, 0.5924], ["C", 0.3339, 0.5013, 0.5919], ["C", 0.4985, 0.8334, 0.5918], ["C", 0.4987, 0.3354, 0.5926], ["C", 0.6645, 0.6702, 0.5926], ["C", 0.8304, 0.0052, 0.5925], ["C", 0.664, 0.1692, 0.5925], ["C", 0.8319, 0.5041, 0.5918], ["C", 0.9978, 0.84, 0.5915], ["C", 0.003, 0.3408, 0.5918], ["Si", 0.1667, 0.6677, 0.5499], ["Si", 0.3333, 0.0008, 0.5499], ["Si", 0.1661, 0.1661, 0.5503], ["Si", 0.3337, 0.5001, 0.55], ["Si", 0.4999, 0.8333, 0.55], ["Si", 0.4998, 0.3337, 0.5504], ["Si", 0.6659, 0.6672, 0.5504], ["Si", 0.8327, 0.0006, 0.5504], ["Si", 0.6661, 0.1671, 0.5503], ["Si", 0.8329, 0.5005, 0.5502], ["Si", 0.9995, 0.8347, 0.55], ["Si", 0.0006, 0.3347, 0.55], ["C", 0.1667, 0.5, 0.5361], ["C", 0.3333, 0.8333, 0.5361], ["C", 0.1667, 1.0, 0.5361], ["C", 0.3333, 0.3333, 0.5361], ["C", 0.5, 0.6667, 0.5361], ["C", 0.5, 0.1667, 0.5361], ["C", 0.6667, 0.5, 0.5361], ["C", 0.8333, 0.8333, 0.5361], ["C", 0.6667, 1.0, 0.5361], ["C", 0.8333, 0.3333, 0.5361], ["C", 0.0, 0.6667, 0.5361], ["C", 0.0, 0.1667, 0.5361], ["Si", 0.1667, 0.5, 0.4942], ["Si", 0.3333, 0.8333, 0.4942], ["Si", 0.1667, 1.0, 0.4942], ["Si", 0.3333, 0.3333, 0.4942], ["Si", 0.5, 0.6667, 0.4942], ["Si", 0.5, 0.1667, 0.4942], ["Si", 0.6667, 0.5, 0.4942], ["Si", 0.8333, 0.8333, 0.4942], ["Si", 0.6667, 1.0, 0.4942], ["Si", 0.8333, 0.3333, 0.4942], ["Si", 0.0, 0.6667, 0.4942], ["Si", 0.0, 0.1667, 0.4942], ["C", 0.1667, 0.6667, 0.4803], ["C", 0.3333, 0.0, 0.4803], ["C", 0.1667, 0.1667, 0.4803], ["C", 0.3333, 0.5, 0.4803], ["C", 0.5, 0.8333, 0.4803], ["C", 0.5, 0.3333, 0.4803], ["C", 0.6667, 0.6667, 0.4803], ["C", 0.8333, 0.0, 0.4803], ["C", 0.6667, 0.1667, 0.4803], ["C", 0.8333, 0.5, 0.4803], ["C", 0.0, 0.8333, 0.4803], ["C", 0.0, 0.3333, 0.4803], ["Si", 0.1667, 0.6667, 0.4386], ["Si", 0.3333, 0.0, 0.4386], ["Si", 0.1667, 0.1667, 0.4386], ["Si", 0.3333, 0.5, 0.4386], ["Si", 0.5, 0.8333, 0.4386], ["Si", 0.5, 0.3333, 0.4386], ["Si", 0.6667, 0.6667, 0.4386], ["Si", 0.8333, 0.0, 0.4386], ["Si", 0.6667, 0.1667, 0.4386], ["Si", 0.8333, 0.5, 0.4386], ["Si", 0.0, 0.8333, 0.4386], ["Si", 0.0, 0.3333, 0.4386], ["C", 1.0, 0.5, 0.4248], ["C", 0.1667, 0.8333, 0.4248], ["C", 0.0, 0.0, 0.4248], ["C", 0.1667, 0.3333, 0.4248], ["C", 0.3333, 0.6667, 0.4248], ["C", 0.3333, 0.1667, 0.4248], ["C", 0.5, 0.5, 0.4248], ["C", 0.6667, 0.8333, 0.4248], ["C", 0.5, 1.0, 0.4248], ["C", 0.6667, 0.3333, 0.4248], ["C", 0.8333, 0.6667, 0.4248], ["C", 0.8333, 0.1667, 0.4248], ["Si", 1.0, 0.5, 0.383], ["Si", 0.1667, 0.8333, 0.383], ["Si", 0.0, 0.0, 0.383], ["Si", 0.1667, 0.3333, 0.383], ["Si", 0.3333, 0.6667, 0.383], ["Si", 0.3333, 0.1667, 0.383], ["Si", 0.5, 0.5, 0.383], ["Si", 0.6667, 0.8333, 0.383], ["Si", 0.5, 1.0, 0.383], ["Si", 0.6667, 0.3333, 0.383], ["Si", 0.8333, 0.6667, 0.383], ["Si", 0.8333, 0.1667, 0.383], ["C", 0.1667, 0.6667, 0.369], ["C", 0.3333, 0.0, 0.369], ["C", 0.1667, 0.1667, 0.369], ["C", 0.3333, 0.5, 0.369], ["C", 0.5, 0.8333, 0.369], ["C", 0.5, 0.3333, 0.369], ["C", 0.6667, 0.6667, 0.369], ["C", 0.8333, 0.0, 0.369], ["C", 0.6667, 0.1667, 0.369], ["C", 0.8333, 0.5, 0.369], ["C", 0.0, 0.8333, 0.369], ["C", 0.0, 0.3333, 0.369], ["H", 0.1667, 0.6667, 0.3454], ["H", 0.3333, 0.0, 0.3454], ["H", 0.1667, 0.1667, 0.3454], ["H", 0.3333, 0.5, 0.3454], ["H", 0.5, 0.8333, 0.3454], ["H", 0.5, 0.3333, 0.3454], ["H", 0.6667, 0.6667, 0.3454], ["H", 0.8333, 0.0, 0.3454], ["H", 0.6667, 0.1667, 0.3454], ["H", 0.8333, 0.5, 0.3454], ["H", 0.0, 0.8333, 0.3454], ["H", 0.0, 0.3333, 0.3454], ["Si", 0.0024, 0.506, 0.9983], ["Si", 0.1661, 0.8364, 0.9977], ["Si", 0.0003, 0.9959, 0.0011], ["Si", 0.1678, 0.3316, 0.9999], ["Si", 0.3338, 0.6655, 0.9996], ["Si", 0.3443, 0.1717, 0.0001], ["Si", 0.4996, 0.5027, 0.0009], ["Si", 0.6661, 0.834, 0.9999], ["Si", 0.5004, 0.001, 0.9996], ["Si", 0.6756, 0.3307, 0.0011], ["Si", 0.8288, 0.6632, 0.9996], ["Si", 0.8331, 0.1624, 0.9994], ["C", 0.1688, 0.6698, 0.0124], ["C", 0.3333, 0.0004, 0.0134], ["C", 0.17, 0.1656, 0.0132], ["C", 0.3318, 0.499, 0.0143], ["C", 0.4993, 0.8326, 0.0135], ["C", 0.508, 0.338, 0.0139], ["C", 0.6658, 0.6681, 0.0139], ["C", 0.8345, 0.9989, 0.014], ["C", 0.6688, 0.163, 0.0145], ["C", 0.8366, 0.5013, 0.0141], ["C", 0.9983, 0.8297, 0.0137], ["C", 0.0, 0.3344, 0.0121], ["Si", 0.1669, 0.6675, 0.0549], ["Si", 0.3329, 0.9996, 0.0552], ["Si", 0.1674, 0.1664, 0.0554], ["Si", 0.3329, 0.5, 0.0558], ["Si", 0.4997, 0.8331, 0.0554], ["Si", 0.5016, 0.3342, 0.0557], ["Si", 0.6667, 0.6671, 0.0556], ["Si", 0.8332, 0.9998, 0.0557], ["Si", 0.6671, 0.1658, 0.0558], ["Si", 0.8343, 0.5005, 0.0556], ["Si", 0.9999, 0.8324, 0.0554], ["Si", 0.9997, 0.3338, 0.0549], ["C", 0.1667, 0.5, 0.0694], ["C", 0.3333, 0.8333, 0.0694], ["C", 0.1667, 1.0, 0.0694], ["C", 0.3333, 0.3333, 0.0694], ["C", 0.5, 0.6667, 0.0694], ["C", 0.5, 0.1667, 0.0694], ["C", 0.6667, 0.5, 0.0694], ["C", 0.8333, 0.8333, 0.0694], ["C", 0.6667, 1.0, 0.0694], ["C", 0.8333, 0.3333, 0.0694], ["C", 0.0, 0.6667, 0.0694], ["C", 0.0, 0.1667, 0.0694], ["Si", 0.1667, 0.5, 0.1113], ["Si", 0.3333, 0.8333, 0.1113], ["Si", 0.1667, 1.0, 0.1113], ["Si", 0.3333, 0.3333, 0.1113], ["Si", 0.5, 0.6667, 0.1113], ["Si", 0.5, 0.1667, 0.1113], ["Si", 0.6667, 0.5, 0.1113], ["Si", 0.8333, 0.8333, 0.1113], ["Si", 0.6667, 1.0, 0.1113], ["Si", 0.8333, 0.3333, 0.1113], ["Si", 0.0, 0.6667, 0.1113], ["Si", 0.0, 0.1667, 0.1113], ["C", 0.1667, 0.6667, 0.1252], ["C", 0.3333, 0.0, 0.1252], ["C", 0.1667, 0.1667, 0.1252], ["C", 0.3333, 0.5, 0.1252], ["C", 0.5, 0.8333, 0.1252], ["C", 0.5, 0.3333, 0.1252], ["C", 0.6667, 0.6667, 0.1252], ["C", 0.8333, 0.0, 0.1252], ["C", 0.6667, 0.1667, 0.1252], ["C", 0.8333, 0.5, 0.1252], ["C", 0.0, 0.8333, 0.1252], ["C", 0.0, 0.3333, 0.1252], ["Si", 0.1667, 0.6667, 0.1669], ["Si", 0.3333, 0.0, 0.1669], ["Si", 0.1667, 0.1667, 0.1669], ["Si", 0.3333, 0.5, 0.1669], ["Si", 0.5, 0.8333, 0.1669], ["Si", 0.5, 0.3333, 0.1669], ["Si", 0.6667, 0.6667, 0.1669], ["Si", 0.8333, 0.0, 0.1669], ["Si", 0.6667, 0.1667, 0.1669], ["Si", 0.8333, 0.5, 0.1669], ["Si", 0.0, 0.8333, 0.1669], ["Si", 0.0, 0.3333, 0.1669], ["C", 1.0, 0.5, 0.1807], ["C", 0.1667, 0.8333, 0.1807], ["C", 0.0, 0.0, 0.1807], ["C", 0.1667, 0.3333, 0.1807], ["C", 0.3333, 0.6667, 0.1807], ["C", 0.3333, 0.1667, 0.1807], ["C", 0.5, 0.5, 0.1807], ["C", 0.6667, 0.8333, 0.1807], ["C", 0.5, 1.0, 0.1807], ["C", 0.6667, 0.3333, 0.1807], ["C", 0.8333, 0.6667, 0.1807], ["C", 0.8333, 0.1667, 0.1807], ["Si", 1.0, 0.5, 0.2225], ["Si", 0.1667, 0.8333, 0.2225], ["Si", 0.0, 0.0, 0.2225], ["Si", 0.1667, 0.3333, 0.2225], ["Si", 0.3333, 0.6667, 0.2225], ["Si", 0.3333, 0.1667, 0.2225], ["Si", 0.5, 0.5, 0.2225], ["Si", 0.6667, 0.8333, 0.2225], ["Si", 0.5, 1.0, 0.2225], ["Si", 0.6667, 0.3333, 0.2225], ["Si", 0.8333, 0.6667, 0.2225], ["Si", 0.8333, 0.1667, 0.2225], ["C", 0.1667, 0.6667, 0.2365], ["C", 0.3333, 0.0, 0.2365], ["C", 0.1667, 0.1667, 0.2365], ["C", 0.3333, 0.5, 0.2365], ["C", 0.5, 0.8333, 0.2365], ["C", 0.5, 0.3333, 0.2365], ["C", 0.6667, 0.6667, 0.2365], ["C", 0.8333, 0.0, 0.2365], ["C", 0.6667, 0.1667, 0.2365], ["C", 0.8333, 0.5, 0.2365], ["C", 0.0, 0.8333, 0.2365], ["C", 0.0, 0.3333, 0.2365], ["H", 0.1667, 0.6667, 0.2601], ["H", 0.3333, 0.0, 0.2601], ["H", 0.1667, 0.1667, 0.2601], ["H", 0.3333, 0.5, 0.2601], ["H", 0.5, 0.8333, 0.2601], ["H", 0.5, 0.3333, 0.2601], ["H", 0.6667, 0.6667, 0.2601], ["H", 0.8333, 0.0, 0.2601], ["H", 0.6667, 0.1667, 0.2601], ["H", 0.8333, 0.5, 0.2601], ["H", 0.0, 0.8333, 0.2601], ["H", 0.0, 0.3333, 0.2601], ["O", 0.9484, 0.7925, 0.7047], ["O", 0.8502, 0.8241, 0.9061], ["O", 0.3408, 0.3938, 0.7507], ["Ho", 0.7257, 0.5358, 0.6745], ["O", 0.0086, 0.1482, 0.9164], ["O", 0.6627, 0.8448, 0.6438], ["O", 0.9016, 0.0183, 0.7518], ["O", 0.3721, 0.1915, 0.9643], ["O", 0.6652, 0.3425, 0.643], ["O", 0.8785, 0.2927, 0.8817], ["Zr", 0.6539, 0.7494, 0.8808], ["Ho", 0.5187, 0.1525, 0.6722], ["O", 0.4225, 0.7787, 0.7031], ["O", 0.5003, 0.3348, 0.6943], ["Ho", 0.7582, 0.6256, 0.8063], ["O", 0.7741, 0.4587, 0.9139], ["Ho", 0.4875, 0.806, 0.8029], ["Ho", 0.1015, 0.9571, 0.6761], ["O", 0.3304, 0.1685, 0.6434], ["O", 0.8357, 0.453, 0.8169], ["O", 0.5429, 0.4022, 0.7962], ["O", 0.648, 0.0878, 0.7018], ["Ho", 0.3289, 0.3964, 0.7977], ["O", 0.2284, 0.0369, 0.8362], ["Ho", 0.071, 0.4186, 0.6716], ["Ho", 0.2071, 0.6456, 0.8711], ["O", 0.6059, 0.2317, 0.7529], ["O", 0.18, 0.9881, 0.8969], ["O", 0.2915, 0.8049, 0.835], ["Ho", 0.014, 0.8932, 0.8623], ["O", 0.0005, 0.5185, 0.9616], ["O", 0.338, 0.6559, 0.9628], ["Ho", 0.9078, 0.0152, 0.8017], ["O", 0.8343, 0.1506, 0.9626], ["O", 0.484, 0.6468, 0.9069], ["Ho", 0.8058, 0.275, 0.7294], ["O", 0.8007, 0.4549, 0.7115], ["O", 0.7186, 0.6259, 0.8575], ["Ho", 0.2906, 0.6071, 0.7389], ["O", 0.7004, 0.7962, 0.7943], ["Ho", 0.4779, 0.8478, 0.9334], ["O", 0.1002, 0.2341, 0.7919], ["Ho", 0.5691, 0.42, 0.7411], ["O", 0.6694, 0.8454, 0.9634], ["Zr", 0.8396, 0.9776, 0.9349], ["O", 0.318, 0.5878, 0.7904], ["Ho", 0.3631, 0.0121, 0.8677], ["O", 0.1227, 0.6043, 0.7027], ["O", 0.159, 0.8511, 0.6408], ["Ho", 0.8033, 0.0454, 0.672], ["O", 0.1564, 0.4701, 0.9073], ["O", 0.1764, 0.1625, 0.6995], ["Ho", 0.9746, 0.7016, 0.9311], ["O", 0.6919, 0.3209, 0.9653], ["O", 0.2905, 0.4716, 0.6943], ["Ho", 0.8078, 0.4615, 0.8667], ["O", 0.6239, 0.6312, 0.7072], ["O", 0.4821, 0.9826, 0.6417], ["O", 0.8471, 0.202, 0.6414], ["O", 0.5875, 0.1816, 0.8533], ["Ho", 0.9871, 0.6574, 0.7322], ["Ho", 0.8839, 0.3356, 0.9329], ["Ho", 0.4512, 0.9641, 0.7369], ["O", 0.6856, 0.9554, 0.9042], ["O", 0.7973, 0.1602, 0.8105], ["O", 0.9952, 0.9887, 0.9645], ["O", 0.8371, 0.6852, 0.6412], ["O", 0.4499, 0.9976, 0.79], ["Ho", 0.7236, 0.7964, 0.7444], ["O", 0.3221, 0.9813, 0.697], ["Ho", 0.5704, 0.3889, 0.9395], ["Ho", 0.7302, 0.0835, 0.859], ["O", 0.1782, 0.3333, 0.6417], ["O", 0.3508, 0.8401, 0.8962], ["Ho", 0.2091, 0.8829, 0.8009], ["O", 0.1483, 0.4439, 0.8423], ["Zr", 0.322, 0.3194, 0.6739], ["O", 0.4987, 0.4986, 0.6439], ["O", 0.2069, 0.7773, 0.7565], ["Ho", 0.0952, 0.2268, 0.7387], ["Ho", 0.1914, 0.1155, 0.9345], ["O", 0.9811, 0.0121, 0.6438], ["O", 0.0063, 0.5254, 0.6414], ["Ho", 0.0793, 0.2757, 0.8759], ["Ho", 0.4987, 0.6725, 0.6739], ["O", 0.4999, 0.0029, 0.9641], ["O", 0.351, 0.3323, 0.9138], ["O", 0.8121, 0.6498, 0.9637], ["O", 0.5205, 0.8136, 0.7546], ["O", 0.0121, 0.6644, 0.8789], ["O", 0.1772, 0.3308, 0.9636], ["O", 0.9521, 0.2309, 0.7014], ["O", 0.5996, 0.8419, 0.8489], ["Ho", 0.003, 0.384, 0.803], ["Ho", 0.6099, 0.2278, 0.8026], ["O", 0.9341, 0.0532, 0.853], ["O", 0.777, 0.622, 0.7584], ["O", 0.0225, 0.4031, 0.7544], ["O", 0.4903, 0.5054, 0.9645], ["Zr", 0.3146, 0.4828, 0.934], ["Ho", 0.2672, 0.7804, 0.6718], ["O", 0.1515, 0.8397, 0.9616], ["O", 0.3283, 0.6583, 0.6415], ["O", 0.9738, 0.831, 0.8129]]}, "structure_after_r2scan": {"lattice_angstrom": [[9.228, 5.328, 0.0], [-9.228, 5.328, 0.0], [0.0, 0.0, 45.258]], "sites_fractional": [["Si", 0.0024, 0.5076, 0.6066], ["Si", 0.1657, 0.8386, 0.6048], ["Si", 0.9933, 0.0018, 0.6066], ["Si", 0.1682, 0.3338, 0.6047], ["Si", 0.3297, 0.6694, 0.6055], ["Si", 0.33, 0.1658, 0.6058], ["Si", 0.4987, 0.5006, 0.607], ["Si", 0.663, 0.8317, 0.6064], ["Si", 0.5068, 0.002, 0.6055], ["Si", 0.6657, 0.3356, 0.6073], ["Si", 0.8346, 0.6709, 0.6061], ["Si", 0.8373, 0.1772, 0.6046], ["C", 0.166, 0.6714, 0.5915], ["C", 0.3373, 0.0032, 0.5924], ["C", 0.1643, 0.1656, 0.5919], ["C", 0.334, 0.5028, 0.5924], ["C", 0.4989, 0.833, 0.5917], ["C", 0.4979, 0.3341, 0.5929], ["C", 0.665, 0.6669, 0.5926], ["C", 0.8286, 0.0026, 0.5925], ["C", 0.6683, 0.1719, 0.5917], ["C", 0.8328, 0.5016, 0.5928], ["C", 0.9989, 0.8379, 0.5916], ["C", 0.0046, 0.3405, 0.5917], ["Si", 0.1662, 0.6672, 0.5499], ["Si", 0.3344, 0.0007, 0.5502], ["Si", 0.1661, 0.1659, 0.55], ["Si", 0.3339, 0.5006, 0.5502], ["Si", 0.4998, 0.8331, 0.55], ["Si", 0.4997, 0.3336, 0.5505], ["Si", 0.6659, 0.6664, 0.5504], ["Si", 0.8321, 1.0, 0.5503], ["Si", 0.6669, 0.1679, 0.55], ["Si", 0.8332, 0.4999, 0.5506], ["Si", 0.9996, 0.8341, 0.5501], ["Si", 0.0009, 0.3349, 0.5499], ["C", 0.1667, 0.5, 0.5361], ["C", 0.3333, 0.8333, 0.5361], ["C", 0.1667, 1.0, 0.5361], ["C", 0.3333, 0.3333, 0.5361], ["C", 0.5, 0.6667, 0.5361], ["C", 0.5, 0.1667, 0.5361], ["C", 0.6667, 0.5, 0.5361], ["C", 0.8333, 0.8333, 0.5361], ["C", 0.6667, 1.0, 0.5361], ["C", 0.8333, 0.3333, 0.5361], ["C", 0.0, 0.6667, 0.5361], ["C", 0.0, 0.1667, 0.5361], ["Si", 0.1667, 0.5, 0.4942], ["Si", 0.3333, 0.8333, 0.4942], ["Si", 0.1667, 1.0, 0.4942], ["Si", 0.3333, 0.3333, 0.4942], ["Si", 0.5, 0.6667, 0.4942], ["Si", 0.5, 0.1667, 0.4942], ["Si", 0.6667, 0.5, 0.4942], ["Si", 0.8333, 0.8333, 0.4942], ["Si", 0.6667, 1.0, 0.4942], ["Si", 0.8333, 0.3333, 0.4942], ["Si", 0.0, 0.6667, 0.4942], ["Si", 0.0, 0.1667, 0.4942], ["C", 0.1667, 0.6667, 0.4803], ["C", 0.3333, 0.0, 0.4803], ["C", 0.1667, 0.1667, 0.4803], ["C", 0.3333, 0.5, 0.4803], ["C", 0.5, 0.8333, 0.4803], ["C", 0.5, 0.3333, 0.4803], ["C", 0.6667, 0.6667, 0.4803], ["C", 0.8333, 0.0, 0.4803], ["C", 0.6667, 0.1667, 0.4803], ["C", 0.8333, 0.5, 0.4803], ["C", 0.0, 0.8333, 0.4803], ["C", 0.0, 0.3333, 0.4803], ["Si", 0.1667, 0.6667, 0.4386], ["Si", 0.3333, 0.0, 0.4386], ["Si", 0.1667, 0.1667, 0.4386], ["Si", 0.3333, 0.5, 0.4386], ["Si", 0.5, 0.8333, 0.4386], ["Si", 0.5, 0.3333, 0.4386], ["Si", 0.6667, 0.6667, 0.4386], ["Si", 0.8333, 0.0, 0.4386], ["Si", 0.6667, 0.1667, 0.4386], ["Si", 0.8333, 0.5, 0.4386], ["Si", 0.0, 0.8333, 0.4386], ["Si", 0.0, 0.3333, 0.4386], ["C", 1.0, 0.5, 0.4248], ["C", 0.1667, 0.8333, 0.4248], ["C", 0.0, 0.0, 0.4248], ["C", 0.1667, 0.3333, 0.4248], ["C", 0.3333, 0.6667, 0.4248], ["C", 0.3333, 0.1667, 0.4248], ["C", 0.5, 0.5, 0.4248], ["C", 0.6667, 0.8333, 0.4248], ["C", 0.5, 1.0, 0.4248], ["C", 0.6667, 0.3333, 0.4248], ["C", 0.8333, 0.6667, 0.4248], ["C", 0.8333, 0.1667, 0.4248], ["Si", 1.0, 0.5, 0.383], ["Si", 0.1667, 0.8333, 0.383], ["Si", 0.0, 0.0, 0.383], ["Si", 0.1667, 0.3333, 0.383], ["Si", 0.3333, 0.6667, 0.383], ["Si", 0.3333, 0.1667, 0.383], ["Si", 0.5, 0.5, 0.383], ["Si", 0.6667, 0.8333, 0.383], ["Si", 0.5, 1.0, 0.383], ["Si", 0.6667, 0.3333, 0.383], ["Si", 0.8333, 0.6667, 0.383], ["Si", 0.8333, 0.1667, 0.383], ["C", 0.1667, 0.6667, 0.369], ["C", 0.3333, 0.0, 0.369], ["C", 0.1667, 0.1667, 0.369], ["C", 0.3333, 0.5, 0.369], ["C", 0.5, 0.8333, 0.369], ["C", 0.5, 0.3333, 0.369], ["C", 0.6667, 0.6667, 0.369], ["C", 0.8333, 0.0, 0.369], ["C", 0.6667, 0.1667, 0.369], ["C", 0.8333, 0.5, 0.369], ["C", 0.0, 0.8333, 0.369], ["C", 0.0, 0.3333, 0.369], ["H", 0.1667, 0.6667, 0.3454], ["H", 0.3333, 0.0, 0.3454], ["H", 0.1667, 0.1667, 0.3454], ["H", 0.3333, 0.5, 0.3454], ["H", 0.5, 0.8333, 0.3454], ["H", 0.5, 0.3333, 0.3454], ["H", 0.6667, 0.6667, 0.3454], ["H", 0.8333, 0.0, 0.3454], ["H", 0.6667, 0.1667, 0.3454], ["H", 0.8333, 0.5, 0.3454], ["H", 0.0, 0.8333, 0.3454], ["H", 0.0, 0.3333, 0.3454], ["Si", 0.0003, 0.5023, 0.998], ["Si", 0.1646, 0.8336, 0.9977], ["Si", 0.9992, 0.9934, 0.0012], ["Si", 0.1659, 0.3278, 1.0], ["Si", 0.3318, 0.6608, 0.9992], ["Si", 0.3419, 0.1677, 0.0001], ["Si", 0.4984, 0.4993, 0.0007], ["Si", 0.6645, 0.8304, 0.9999], ["Si", 0.4982, 0.9968, 0.9988], ["Si", 0.6729, 0.3275, 0.001], ["Si", 0.8289, 0.6614, 0.9996], ["Si", 0.8316, 0.159, 0.9991], ["C", 0.1674, 0.6666, 0.0119], ["C", 0.3325, 0.9974, 0.0131], ["C", 0.1686, 0.1628, 0.0133], ["C", 0.3306, 0.4957, 0.0141], ["C", 0.4975, 0.8292, 0.0131], ["C", 0.506, 0.3347, 0.0138], ["C", 0.665, 0.6651, 0.0137], ["C", 0.8333, 0.9962, 0.0138], ["C", 0.6668, 0.1597, 0.014], ["C", 0.835, 0.4983, 0.0138], ["C", 0.9977, 0.8277, 0.0138], ["C", 0.9985, 0.3316, 0.0118], ["Si", 0.1667, 0.6669, 0.0547], ["Si", 0.3327, 0.999, 0.0551], ["Si", 0.1672, 0.1658, 0.0554], ["Si", 0.3328, 0.4995, 0.0557], ["Si", 0.4992, 0.8325, 0.0552], ["Si", 0.5014, 0.3338, 0.0556], ["Si", 0.6664, 0.6666, 0.0555], ["Si", 0.8329, 0.9993, 0.0556], ["Si", 0.6666, 0.165, 0.0556], ["Si", 0.834, 0.5, 0.0554], ["Si", 0.9997, 0.832, 0.0554], ["Si", 0.9993, 0.3333, 0.0548], ["C", 0.1667, 0.5, 0.0694], ["C", 0.3333, 0.8333, 0.0694], ["C", 0.1667, 1.0, 0.0694], ["C", 0.3333, 0.3333, 0.0694], ["C", 0.5, 0.6667, 0.0694], ["C", 0.5, 0.1667, 0.0694], ["C", 0.6667, 0.5, 0.0694], ["C", 0.8333, 0.8333, 0.0694], ["C", 0.6667, 1.0, 0.0694], ["C", 0.8333, 0.3333, 0.0694], ["C", 0.0, 0.6667, 0.0694], ["C", 0.0, 0.1667, 0.0694], ["Si", 0.1667, 0.5, 0.1113], ["Si", 0.3333, 0.8333, 0.1113], ["Si", 0.1667, 1.0, 0.1113], ["Si", 0.3333, 0.3333, 0.1113], ["Si", 0.5, 0.6667, 0.1113], ["Si", 0.5, 0.1667, 0.1113], ["Si", 0.6667, 0.5, 0.1113], ["Si", 0.8333, 0.8333, 0.1113], ["Si", 0.6667, 1.0, 0.1113], ["Si", 0.8333, 0.3333, 0.1113], ["Si", 0.0, 0.6667, 0.1113], ["Si", 0.0, 0.1667, 0.1113], ["C", 0.1667, 0.6667, 0.1252], ["C", 0.3333, 0.0, 0.1252], ["C", 0.1667, 0.1667, 0.1252], ["C", 0.3333, 0.5, 0.1252], ["C", 0.5, 0.8333, 0.1252], ["C", 0.5, 0.3333, 0.1252], ["C", 0.6667, 0.6667, 0.1252], ["C", 0.8333, 0.0, 0.1252], ["C", 0.6667, 0.1667, 0.1252], ["C", 0.8333, 0.5, 0.1252], ["C", 0.0, 0.8333, 0.1252], ["C", 0.0, 0.3333, 0.1252], ["Si", 0.1667, 0.6667, 0.1669], ["Si", 0.3333, 0.0, 0.1669], ["Si", 0.1667, 0.1667, 0.1669], ["Si", 0.3333, 0.5, 0.1669], ["Si", 0.5, 0.8333, 0.1669], ["Si", 0.5, 0.3333, 0.1669], ["Si", 0.6667, 0.6667, 0.1669], ["Si", 0.8333, 0.0, 0.1669], ["Si", 0.6667, 0.1667, 0.1669], ["Si", 0.8333, 0.5, 0.1669], ["Si", 0.0, 0.8333, 0.1669], ["Si", 0.0, 0.3333, 0.1669], ["C", 1.0, 0.5, 0.1807], ["C", 0.1667, 0.8333, 0.1807], ["C", 0.0, 0.0, 0.1807], ["C", 0.1667, 0.3333, 0.1807], ["C", 0.3333, 0.6667, 0.1807], ["C", 0.3333, 0.1667, 0.1807], ["C", 0.5, 0.5, 0.1807], ["C", 0.6667, 0.8333, 0.1807], ["C", 0.5, 1.0, 0.1807], ["C", 0.6667, 0.3333, 0.1807], ["C", 0.8333, 0.6667, 0.1807], ["C", 0.8333, 0.1667, 0.1807], ["Si", 1.0, 0.5, 0.2225], ["Si", 0.1667, 0.8333, 0.2225], ["Si", 0.0, 0.0, 0.2225], ["Si", 0.1667, 0.3333, 0.2225], ["Si", 0.3333, 0.6667, 0.2225], ["Si", 0.3333, 0.1667, 0.2225], ["Si", 0.5, 0.5, 0.2225], ["Si", 0.6667, 0.8333, 0.2225], ["Si", 0.5, 1.0, 0.2225], ["Si", 0.6667, 0.3333, 0.2225], ["Si", 0.8333, 0.6667, 0.2225], ["Si", 0.8333, 0.1667, 0.2225], ["C", 0.1667, 0.6667, 0.2365], ["C", 0.3333, 0.0, 0.2365], ["C", 0.1667, 0.1667, 0.2365], ["C", 0.3333, 0.5, 0.2365], ["C", 0.5, 0.8333, 0.2365], ["C", 0.5, 0.3333, 0.2365], ["C", 0.6667, 0.6667, 0.2365], ["C", 0.8333, 0.0, 0.2365], ["C", 0.6667, 0.1667, 0.2365], ["C", 0.8333, 0.5, 0.2365], ["C", 0.0, 0.8333, 0.2365], ["C", 0.0, 0.3333, 0.2365], ["H", 0.1667, 0.6667, 0.2601], ["H", 0.3333, 0.0, 0.2601], ["H", 0.1667, 0.1667, 0.2601], ["H", 0.3333, 0.5, 0.2601], ["H", 0.5, 0.8333, 0.2601], ["H", 0.5, 0.3333, 0.2601], ["H", 0.6667, 0.6667, 0.2601], ["H", 0.8333, 0.0, 0.2601], ["H", 0.6667, 0.1667, 0.2601], ["H", 0.8333, 0.5, 0.2601], ["H", 0.0, 0.8333, 0.2601], ["H", 0.0, 0.3333, 0.2601], ["O", 0.9769, 0.7387, 0.6968], ["O", 0.8455, 0.8098, 0.9065], ["O", 0.3113, 0.3673, 0.7495], ["Ho", 0.712, 0.5257, 0.674], ["O", 0.0104, 0.1285, 0.9155], ["O", 0.6513, 0.8253, 0.6434], ["O", 0.8908, 0.978, 0.7525], ["O", 0.3678, 0.1842, 0.9642], ["O", 0.6549, 0.3321, 0.6438], ["O", 0.8593, 0.2705, 0.8822], ["Zr", 0.6489, 0.7353, 0.8814], ["Ho", 0.4832, 0.1305, 0.6719], ["O", 0.3741, 0.7472, 0.7034], ["O", 0.4837, 0.3207, 0.6948], ["Ho", 0.7357, 0.5992, 0.8064], ["O", 0.7602, 0.4453, 0.9132], ["Ho", 0.4721, 0.7862, 0.802], ["Ho", 0.0871, 0.9437, 0.6741], ["O", 0.3213, 0.1606, 0.6432], ["O", 0.806, 0.4191, 0.817], ["O", 0.519, 0.3779, 0.796], ["O", 0.6093, 0.0673, 0.7025], ["Ho", 0.3052, 0.3718, 0.7959], ["O", 0.2053, 0.9982, 0.8364], ["Ho", 0.0396, 0.3701, 0.6712], ["Ho", 0.1968, 0.6192, 0.8703], ["O", 0.5886, 0.215, 0.7546], ["O", 0.1661, 0.9588, 0.8973], ["O", 0.28, 0.7789, 0.8344], ["Ho", 0.999, 0.8698, 0.8624], ["O", 0.9955, 0.5118, 0.9608], ["O", 0.3336, 0.6459, 0.9623], ["Ho", 0.8905, 0.9821, 0.8024], ["O", 0.8321, 0.1457, 0.9621], ["O", 0.4822, 0.6301, 0.9077], ["Ho", 0.777, 0.2508, 0.7289], ["O", 0.7645, 0.4299, 0.7134], ["O", 0.7189, 0.6149, 0.8574], ["Ho", 0.268, 0.5766, 0.7383], ["O", 0.6778, 0.7686, 0.7948], ["Ho", 0.4737, 0.8326, 0.9337], ["O", 0.0768, 0.2017, 0.7917], ["Ho", 0.5562, 0.3962, 0.7411], ["O", 0.6658, 0.8384, 0.9633], ["Zr", 0.8367, 0.9673, 0.9352], ["O", 0.3111, 0.5698, 0.7895], ["Ho", 0.3416, 0.973, 0.8673], ["O", 0.0777, 0.5352, 0.7068], ["O", 0.1667, 0.8495, 0.6408], ["Ho", 0.7397, 0.0281, 0.6684], ["O", 0.1514, 0.4505, 0.9055], ["O", 0.1565, 0.1487, 0.6986], ["Ho", 0.9762, 0.6961, 0.9317], ["O", 0.6868, 0.3166, 0.9649], ["O", 0.276, 0.4603, 0.693], ["Ho", 0.804, 0.4526, 0.867], ["O", 0.6203, 0.6344, 0.7051], ["O", 0.5344, 0.0079, 0.6416], ["O", 0.8528, 0.2025, 0.6409], ["O", 0.5589, 0.1381, 0.8527], ["Ho", 0.9622, 0.6197, 0.7335], ["Ho", 0.8627, 0.3267, 0.9341], ["Ho", 0.4177, 0.9307, 0.7348], ["O", 0.6787, 0.9384, 0.9041], ["O", 0.7716, 0.1231, 0.8111], ["O", 0.9947, 0.9855, 0.9645], ["O", 0.8356, 0.676, 0.6416], ["O", 0.4227, 0.972, 0.7885], ["Ho", 0.6963, 0.772, 0.7457], ["O", 0.2953, 0.9555, 0.6958], ["Ho", 0.558, 0.3776, 0.9391], ["Ho", 0.7099, 0.057, 0.8591], ["O", 0.1749, 0.3281, 0.6412], ["O", 0.3388, 0.8087, 0.8963], ["Ho", 0.1902, 0.8506, 0.8009], ["O", 0.1237, 0.4168, 0.8409], ["Zr", 0.3084, 0.3082, 0.6742], ["O", 0.4928, 0.4951, 0.6445], ["O", 0.1823, 0.7416, 0.7562], ["Ho", 0.061, 0.1931, 0.7387], ["Ho", 0.1875, 0.0967, 0.934], ["O", 0.9779, 0.0041, 0.6425], ["O", 0.017, 0.5199, 0.6429], ["Ho", 0.0547, 0.2541, 0.876], ["Ho", 0.4757, 0.6624, 0.6732], ["O", 0.4957, 0.9926, 0.9631], ["O", 0.3463, 0.316, 0.9146], ["O", 0.8172, 0.6511, 0.9636], ["O", 0.5032, 0.7941, 0.7533], ["O", 0.0072, 0.6443, 0.8778], ["O", 0.1722, 0.3231, 0.9637], ["O", 0.909, 0.1862, 0.7014], ["O", 0.5842, 0.8186, 0.849], ["Ho", 0.9663, 0.3385, 0.8037], ["Ho", 0.5832, 0.2015, 0.8033], ["O", 0.9179, 0.0276, 0.8529], ["O", 0.7554, 0.601, 0.7581], ["O", 0.9803, 0.3518, 0.7562], ["O", 0.4885, 0.4986, 0.9642], ["Zr", 0.3066, 0.4674, 0.9339], ["Ho", 0.1924, 0.72, 0.6747], ["O", 0.1495, 0.8373, 0.9615], ["O", 0.3228, 0.6711, 0.6419], ["O", 0.9525, 0.8023, 0.8126]]}, "definitions": "The barrier for holes is the channel's valence edge less the insulator's, and that for electrons is the insulator's conduction edge less the channel's. By our own rule, the glass's valence edge passes over one filled level for every 20 anions, which in oxides usually puts it 0.2 to 0.7 eV under the highest, and with nitrogen can put it further. Its conduction edge passes over up to as many empty levels that are spread over fewer than ten atoms.", "run_times": ["r²SCAN and HSE06 on the channel's crystal in our DFT code (8 atoms): 8 s on 16 vCPUs (Intel Xeon).", "melt, quench and vibrations of the glass with PET-MAD, 6 runs (97 atoms): 1,484 to 1,736 s each on 4 vCPUs (AMD EPYC).", "r²SCAN relaxation of the glass in our DFT code, 6 runs (97 atoms): 338 to 643 s each on 16 vCPUs (AMD EPYC, Intel Xeon).", "levels of the glass in our DFT code, once with HSE06 and twice with dielectric-dependent PBE0, 6 runs (97 atoms): 226 to 425 s each on 16 vCPUs (AMD EPYC, Intel Xeon).", "melt and quench of the insulator on the channel with PET-MAD, 10 runs (272 atoms): 671 to 1,407 s each on 16 vCPUs (AMD EPYC, Intel Xeon).", "r²SCAN relaxation of the stack in our DFT code, 10 runs (368 atoms): 283 to 632 s each on 16 vCPUs (AMD EPYC, Intel Xeon)."]}